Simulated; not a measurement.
{"formula": "Mg5Si3", "space_group": "P4/ncc", "property": "electric field gradients and quadrupole couplings", "method": {"name": "r²SCAN", "program": "dft", "known_error": "In our tests on 74 crystals, 83 quadrupole couplings of various elements lay typically 10% from the measured ones, and within 25% four times in five, though small ones can be far off."}, "notes": ["The gradients are for atoms at rest. Vzz is the tensor's principal value of largest size. A coupling is the size of eQVzz/h, for the isotope's tabulated quadrupole moment Q (Stone, IAEA, INDC(NDS)-0833, 2021). A site's number counts its element's sites in the structure's order."], "caution": "Some of these results are doubtful; see the notes after them.", "values": {"sites": {"Mg1": {"Vzz_1e21_V_per_m2": 2.09, "asymmetry": 0.0, "Vzz_axis": "along c (towards a neighbouring Si)", "isotope": "25Mg", "quadrupole_coupling_size_MHz": 10.1, "highest_NQR_line_MHz": 3.02}, "Mg2": {"Vzz_1e21_V_per_m2": 0.38, "asymmetry": 0.91, "Vzz_axis": "at 42° to its shortest bond (to Si)", "isotope": "25Mg", "quadrupole_coupling_size_MHz": 1.83, "highest_NQR_line_MHz": 0.492}, "Si1": {"Vzz_1e21_V_per_m2": -1.6, "asymmetry": 0.0}, "Si2": {"Vzz_1e21_V_per_m2": 0.94, "asymmetry": 0.77}}}, "structure": {"origin_choice": 2, "cell": {"a": 6.744, "c": 13.607}, "sites": [["Mg", "4c", 0.25, 0.25, 0.2301], ["Mg", "16g", 0.0616, 0.5818, 0.104], ["Si", "4c", 0.25, 0.25, 0.0089], ["Si", "8f", 0.127, 0.873, 0.25]], "relaxed_in": "r²SCAN", "starting_structure": "a guess, made by putting other elements into another crystal's structure, and relaxing or resizing it with learned potentials"}, "ground_state": {"method": "r²SCAN", "program": "dft", "energy_above_hull_meV_per_atom": 130, "magnetic_order": "none"}, "notes_on_the_results": {"notes": ["At Si1 and Si2, a coarser mesh of k-points may change the gradient by up to a quarter, or by 0.04 × 10²¹ V/m² where it is small.", "Where the asymmetry is near 1, Vzz's sign and axis say little."]}, "run_times": {"this_property": ["r²SCAN single point with electric field gradients, 2 runs (32 atoms): 5 s (100 k-points) and 16 s (192 k-points) on 16 vCPUs."]}}